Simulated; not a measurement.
{"film": "amorphous Ga–Zn oxide (Ga:Zn = 1:1)", "defect": "one H in an oxygen vacancy", "method": "Plane-wave PAW DFT in VASP 6.6.1, with the potentials In_d, Ga_d_GW, Zn, O and H, at 450 eV, in a periodic amorphous cell of about 72 metal atoms, made self-consistent at the one k-point (¼, ¼, ¼). Each run begins with a rough one in PBEsol, which in a charged cell gives a BRMIX warning, as it starts from neutral atoms. Every run is a single point at a structure that r²SCAN relaxed in our DFT code, in a cell that a learned potential had quenched. A defect's structure is a minimum from a search about one site. It needn't be the lowest there, nor its charge the stable one. The cell has one defect for about 100 O, and a uniform background cancels any charge. Its O are matched to the perfect film's by the least movement, which also names any vacant site, and a distance from the defect is from the nearest of that site and its H. r²SCAN and LAK are meta-GGAs, and HSE06 is a screened hybrid. A quadrupole coupling, as NMR sees it, is C_Q = eQV_zz/h, where V_zz is the largest principal value in size of the electric field gradient at the nucleus, with the atoms at rest and no spin. η is that tensor's asymmetry, from 0 to 1, and near 1 the sign of C_Q means little. Q is 2.85783 for ²H, −25.58 for ¹⁷O, 772 for ¹¹⁵In, 107 for ⁷¹Ga and 122 for ⁶⁷Zn, in mb (Pyykkö, Mol. Phys. 116, 1328, 2018), the last good to 8%. The cores are frozen, so their polarisation is left out. The atoms described are any H, any hydroxyl's O, the nearest metal to any H on metal and, where electrons are trapped, the nearby metal or pair of metals whose spheres gain most s electrons in r²SCAN. Beside an H, those must also match the metals that hold the electrons in our DFT code. If that leaves no O or no metal, the most changed one is added, which is that within 4 Å whose 1s level the defect moves most, up or down. In, Ga and Zn count as bonded to O within 2.65, 2.35 and 2.5 Å, and to H within 2.45, 2.2 and 2.25, and H to O within 1.3.", "film's_making": "The film is modelled by 8 cubic, periodic and stoichiometric cells of 162 atoms, with no surface and no hydrogen of their own. A learned potential cooled each from a melt, at 10 K/ps from 1,900 to 700 K, at no pressure. r²SCAN relaxed the cells to zero pressure, though a cube keeps a shear stress of about 1 GPa, and aged them: it put a vacancy (neutral, and +2) or a proton at each O, or a hydride beside each metal atom, relaxed, undid that and relaxed again, and kept any form that was over 0.04 eV lower with no O–O or metal–metal bond. A wider search can still find lower ones. A sputtered or ALD film isn't made so, and its structure may differ.", "known_errors": "Against PySCF's r²SCAN with all electrons in 11 small molecules, the gradients at In, Ga and Zn were on average 10 to 12% too small with the usual potentials, and 2 to 4% with semicore ones, which free the next s and p shells. With either they were about 4% too small at O, and 3% too large at H. In four cells of amorphous InGaZnO₄, semicore potentials raised In's by 10%, Ga's by 9% and Zn's by 4%. No value here is corrected for that. In five defects' cells with the usual potentials, a cutoff of 600 eV or four k-points moved an element's in r²SCAN by under 1% on average. No larger cell was tried, and no second code has repeated a film.", "lab_check": "Against seven measured couplings of Zn, Ga and O in crystalline oxides and hydroxides, r²SCAN's median miss was 20%, which misses our bar of 15%, LAK's 20% and HSE06's 18%. r²SCAN's were 20 to 26% too small at three Ga, 43% at the one Zn, and up to 17% too large at three O. With semicore potentials, which we tried afterwards, its median miss was 18%. We found none at In or H, or in a film.", "series": "Quadrupole couplings: single H atoms in oxygen vacancies in amorphous Ga–Zn oxide (Ga:Zn = 1:1)", "cell": {"name": "cell 1, site 151, from a later search", "atoms_with_no_defect": "Ga36 Zn36 O90", "side_Å": 12.61, "film's_density_g/cm³": 5.17}, "charge": "−1", "hydrogen_is": "H on metal", "metals_about_the_vacant_site_in_the_perfect_film": "Ga2Zn2", "atoms_within_4_Å_of_the_defect_or_described_below,_by_their_numbers_in_this_cell,_xyz_in_Å": "the vacant site: -2.10 0.20 -0.55; H 161: 0.00 0.00 0.00; Ga 29: -3.08 1.02 -1.20; Zn 56: -0.24 0.86 -1.35; Ga 15: -2.41 -1.34 -1.03; Zn 59: -0.55 -0.66 1.50; O 145: -1.81 2.01 -2.28; O 77: -3.51 2.19 0.17; O 132: -1.42 -2.12 0.33; Zn 45: -3.04 1.20 1.70; O 130: -1.06 1.50 1.94; O 139: 1.27 -0.78 2.26; O 106: 0.45 2.60 -0.79; O 100: 2.57 -1.04 -0.61; O 76: 0.41 -0.18 -2.85; Ga 21: 2.71 -0.48 1.17; O 107: -4.66 0.65 -2.09; Zn 36: 0.11 2.84 1.08; O 113: -1.65 -2.14 -2.57; Zn 70: 2.26 0.05 -2.26; O 151: -2.37 -0.81 2.52; O 119: -3.90 -2.38 -1.47; Zn 53: 2.48 2.49 -0.60; O 91: 3.28 1.25 0.81; Zn 60: -1.62 1.31 -4.08; Ga 18: 0.02 -1.95 -3.24; Ga 13: 2.39 -2.75 -1.20; Zn 66: -1.00 3.75 -1.70", "about_this_form": ["Its H is bonded as at charge +1, and metals nearby trap the two further electrons. Except in Ga-rich films with no In, such forms nearly always lie over their site's form at +1 in HSE06, even with the Fermi level at the conduction edge."], "nuclei": [{"nucleus": "²H of atom 161", "is": "an H on metal", "neighbours_(and_how_many_O_each_metal_has)": "Zn at 1.62 Å (3 O), Zn at 1.73 Å (4 O); nearest O at 2.57 and 2.67 Å", "C_Q_MHz": {"r²SCAN": 0.085, "LAK": 0.087, "HSE06": 0.088}, "η": {"r²SCAN": 0.09, "LAK": 0.09, "HSE06": 0.09}}, {"nucleus": "¹⁷O of atom 106", "is": "the most changed O within 4 Å", "neighbours_(and_how_many_O_each_metal_has)": "Zn at 1.91 Å (4 O), Zn at 1.95 Å (3 O), Zn at 2.04 Å (4 O), Zn at 2.07 Å (4 O)", "from_the_defect_Å": 2.75, "in_the_perfect_film": "Zn at 1.84 Å (4 O), Zn at 1.85 Å (4 O), Zn at 1.94 Å (4 O)", "moved_from_there_Å": 0.84, "in_the_perfect_film_in_r²SCAN": {"C_Q_MHz": 4.12, "η": 0.69}, "C_Q_MHz": {"r²SCAN": 2.32, "LAK": 2.2, "HSE06": 2.39}, "η": {"r²SCAN": 0.76, "LAK": 0.79, "HSE06": 0.74}}, {"nucleus": "⁶⁷Zn of atom 56", "is": "the nearest metal to an H on metal", "neighbours": "O at 1.94, 1.95 and 2.15 Å; H at 1.62 Å; nearest metal Zn at 2.78 Å", "from_the_defect_Å": 1.62, "in_the_perfect_film": "O at 1.84, 1.92, 2.03 and 2.18 Å; nearest metal Zn at 2.84 Å", "moved_from_there_Å": 0.17, "in_the_perfect_film_in_r²SCAN": {"C_Q_MHz": 30.2, "η": 0.74}, "C_Q_MHz": {"r²SCAN": 28.6, "LAK": 29.1, "HSE06": 29.1}, "η": {"r²SCAN": 0.23, "LAK": 0.21, "HSE06": 0.22}}, {"nucleus": "⁷¹Ga of atom 15", "is": "a metal with a share of the trapped electrons", "neighbours": "O at 1.85, 1.87 and 1.89 Å; nearest metal Ga at 2.46 Å", "from_the_defect_Å": 1.64, "in_the_perfect_film": "O at 1.83, 1.83, 1.84 and 1.85 Å; nearest metal Ga at 2.79 Å", "moved_from_there_Å": 0.29, "s_electrons_gained_in_r²SCAN": 0.08, "in_the_perfect_film_in_r²SCAN": {"C_Q_MHz": -16.4, "η": 0.72}, "C_Q_MHz": {"r²SCAN": 19.8, "LAK": 20.6, "HSE06": 20.7}, "η": {"r²SCAN": 0.9, "LAK": 0.96, "HSE06": 0.91}}, {"nucleus": "⁷¹Ga of atom 29", "is": "a metal with a share of the trapped electrons", "neighbours": "O at 1.85, 1.85 and 1.94 Å; nearest metal Ga at 2.46 Å", "from_the_defect_Å": 1.43, "in_the_perfect_film": "O at 1.81, 1.81, 1.89 and 1.89 Å; nearest metal Zn at 2.87 Å", "moved_from_there_Å": 0.52, "s_electrons_gained_in_r²SCAN": 0.07, "in_the_perfect_film_in_r²SCAN": {"C_Q_MHz": 18.9, "η": 0.45}, "C_Q_MHz": {"r²SCAN": 16.2, "LAK": 16.7, "HSE06": 16.7}, "η": {"r²SCAN": 0.84, "LAK": 0.92, "HSE06": 0.89}}], "other_atoms_within_4_Å": {"columns": "the atom (and its neighbours), its distance from the defect in Å, C_Q in MHz in the perfect film in r²SCAN, the same here in r²SCAN, LAK and HSE06, and η here in r²SCAN", "rows": ["Zn 59 (4 O and 1 H, was 4 O) 1.73 29.1 -13.4 -13.6 -13.7 0.95", "O 145 (GaZn3) 2.51 3.68 2.89 2.78 2.95 0.36", "O 77 (GaZn2) 2.54 4.80 5.18 4.82 5.37 0.40", "O 132 (Ga2Zn) 2.57 4.92 4.86 4.46 5.06 0.79", "Zn 45 (4 O) 2.64 35.8 36.3 37.0 36.8 0.50", "O 130 (GaZn3) 2.67 -2.12 2.57 2.42 2.69 0.56", "O 139 (GaZn2) 2.71 5.34 4.92 4.54 5.10 0.48", "O 100 (Ga2Zn) 2.84 4.98 5.19 4.77 5.41 0.66", "O 76 (GaZn2) 2.89 -4.22 -4.25 -4.07 -4.41 0.65", "Ga 21 (4 O) 2.99 -18.3 -18.2 -18.2 -19.0 0.48", "O 107 (Ga2Zn) 3.02 4.86 5.53 5.21 5.71 0.47", "Zn 36 (4 O) 3.04 -20.3 15.0 15.3 15.4 0.68", "O 113 (Ga3) 3.12 5.28 5.44 5.05 5.64 0.33", "Zn 70 (4 O) 3.20 -18.1 -12.7 -12.7 -13.1 0.09", "O 151 (GaZn3, was GaZn2) 3.25 4.06 3.08 2.86 3.23 0.51", "O 119 (Ga2Zn) 3.28 5.17 4.99 4.68 5.19 0.46", "Zn 53 (4 O) 3.57 6.4 -13.0 -13.1 -13.3 0.61", "O 91 (Ga2Zn) 3.60 5.18 5.84 5.49 6.03 0.18", "Zn 60 (4 O) 3.73 -19.5 -23.0 -23.3 -24.0 0.73", "Ga 18 (4 O) 3.78 11.9 13.6 13.7 14.2 0.64", "Ga 13 (4 O) 3.83 24.6 23.7 23.8 24.7 0.78", "Zn 66 (4 O) 3.89 -25.2 34.7 35.5 34.9 0.59"]}, "run_times": ["r²SCAN ground state, with core levels and field gradients, in VASP, 2 runs (162 atoms): 700 to 800 s each on 16 vCPUs (AMD EPYC).", "LAK ground state, with core levels and field gradients, in VASP (162 atoms): 580 s on 16 vCPUs (AMD EPYC).", "HSE06 ground state, with core levels and field gradients, in VASP (162 atoms): 2,097 s on 16 vCPUs (AMD EPYC)."]}